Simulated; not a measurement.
{"formula": "AgAl6", "space_group": "R-3", "property": "electric field gradients and quadrupole couplings", "method": {"name": "r²SCAN", "program": "dft", "known_error": "In our tests on 74 crystals, 83 quadrupole couplings of various elements lay typically 10% from the measured ones, and within 25% four times in five, though small ones can be far off."}, "notes": ["The gradients are for atoms at rest. Vzz is the tensor's principal value of largest size. A coupling is the size of eQVzz/h, for the isotope's tabulated quadrupole moment Q (Stone, IAEA, INDC(NDS)-0833, 2021)."], "caution": "The crystal's structure or ground state is in some doubt; see the notes after the results.", "structure": {"cell": {"a": 7.516, "c": 6.97}, "sites": [["Ag", "3a", 0, 0, 0], ["Al", "18f", 0.0485, 0.2377, 0.6643]], "relaxed_in": "r²SCAN", "starting_structure": "a calculated one from the Alexandria database"}, "values": {"sites": {"Ag": {"Vzz_1e21_V_per_m2": 0.0}, "Al": {"Vzz_1e21_V_per_m2": 0.41, "asymmetry": 0.61, "Vzz_axis": "at 58° to its shortest bond (to Al)", "isotope": "27Al", "quadrupole_coupling_size_MHz": 1.47, "highest_NQR_line_MHz": 0.414}}}, "ground_state": {"method": "r²SCAN", "program": "dft", "energy_above_hull_meV_per_atom": 45, "magnetic_order": "none"}, "notes_on_the_results": {"notes": ["By Löwdin's projections, Al's p orbital along the axis of Vzz holds 0.73 electrons, and the two across it 0.71 each on average. These counts move charge from anions to cations, so they compare only between sites with like neighbours, and to about 0.03 electron. In our tests an imbalance of under 0.2 electron followed the gradient poorly.", "At Ag, Vzz is under 0.005 in size, and is counted as zero.", "The remaining notes are on the crystal's structure and ground state.", "Another structure of this formula, one from Alexandria in space group R-3m, lies 33 meV per atom below the crystal."]}, "run_times": {"this_property": ["r²SCAN single point with electric field gradients, 2 runs (7 atoms): 8 s (4,394 k-points) and 13 s (2,000 k-points) on 16 vCPUs.", "r²SCAN single point (7 atoms, 10×10×10 k-mesh): 24 s on 4 vCPUs (Intel Xeon).", "Together these used 7.2 vCPU-minutes."]}}